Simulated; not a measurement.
{"formula": "Mg3Cu2", "space_group": "P4/mbm", "property": "plasma frequency and Fermi velocity", "method": {"name": "r²SCAN", "program": "The DFT code and BoltzTraP2 26.3.1", "known_error": "In our tests on 28 metals, its plasma frequencies missed the measured ones by 13% in the median and were mostly too high, most of all in the magnets Fe and FeSn, at 1.7 and 2.6 times the measured."}, "notes": ["BoltzTraP2 interpolated the bands from 315 irreducible k-points. The sums over the Fermi surface are at 300 K, without spin–orbit coupling. The plasma frequency is Drude's, unscreened. All electrons are taken to have one mean free path λ, which isn't calculated. Correlations that make electrons heavier are left out."], "values": {"plasma_frequency_eV": 6.01, "rms_fermi_velocity_1e5_m_per_s": 9.34, "resistivity_times_mean_free_path_1e-16_ohm_m2": 13.8, "lowest_plasma_frequency_eV": 5.94, "highest_plasma_frequency_eV": 6.14, "resistivity_times_mean_free_path_along_best_axis_1e-16_ohm_m2": 12.5, "resistivity_times_mean_free_path_along_worst_axis_1e-16_ohm_m2": 14.5}, "structure": {"cell": {"a": 7.243, "c": 3.223}, "sites": [["Mg", "2a", 0, 0, 0], ["Mg", "4h", 0.1649, 0.6649, 0.5], ["Cu", "4g", 0.3733, 0.8733, 0]], "relaxed_in": "r²SCAN", "starting_structure": "a calculated one from the Alexandria database"}, "ground_state": {"method": "r²SCAN", "program": "dft", "energy_above_hull_meV_per_atom": 54, "magnetic_order": "none"}, "notes_on_the_results": {"notes": ["The plasma frequency is 5.94 eV in the ab plane and 6.14 along c, with a root mean square of 6.01. On their own k-mesh, these sums have 0.27 states per eV and atom at the Fermi level.", "The resistivity times λ is 14.5 × 10⁻¹⁶ Ω m² in the ab plane and 12.5 along c, with a harmonic mean of 13.8."]}, "run_times": {"this_property": ["r²SCAN single point with band energies (10 atoms, 252 k-points, bands at 60 k-points): 15 s on 4 vCPUs (AMD EPYC).", "r²SCAN single point with band energies, 4 runs (10 atoms, 252 k-points): from 8 s (bands at 138 k-points) to 11 s (bands at 320 k-points) on 16 vCPUs (AMD EPYC), summing to 39 s.", "BoltzTraP2, band interpolation and Boltzmann transport, 3 runs (10 atoms): from 10 s (7 bands, 60 irreducible k-points) to 18 s (8 bands, 315 irreducible k-points) on 4 vCPUs (AMD EPYC), summing to 43 s.", "Together these used 14 vCPU-minutes."]}}